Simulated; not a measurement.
{"formula": "Ti3PoCl7", "space_group": "P3m1", "property": "effective masses", "method": {"name": "r²SCAN+U+rVV10 without spin–orbit coupling or phonons, as the bare bands' conductivity masses, averaged over each edge's carriers at 300 K", "program": "The DFT code and BoltzTraP2 26.3.1"}, "notes": ["A carrier's mass is the harmonic mean over directions.", "The distance to the next band is the least at one k-point, among the states within 0.1 eV of the edge.", "A density-of-states mass is that of one band with both spins which would hold as many carriers.", "Spin–orbit coupling on its heavy atoms can change the masses markedly.", "The moments are held in their order, which a real crystal may have lost at 300 K. Another order, even of nearly the same energy, can halve or double a heavy mass.", "These masses can depend strongly on the U, and with the same U two codes differed by a quarter in one of our tests. Real carriers in such a crystal may hop as small polarons, which are left out.", "The remaining notes are on the crystal's structure and ground state.", "Nearly all the compounds of Po from which the hull is built are copies of like elements' compounds, so a missing competing phase is likelier than usual.", "Without spin–orbit coupling, the gap in r²SCAN+U+rVV10 of a compound of Pb, Bi or Po can be far wider than the real one, as it is in PbTe and Bi₂Te₃.", "With spin–orbit coupling a gap in r²SCAN+U+rVV10 is usually too narrow, so it needn't be nearer the real one than the gap without.", "r²SCAN+U+rVV10 can choose the wrong magnetic order, or give one to a crystal that really has none.", "A U can give moments to a compound with one d electron that really has none, as it does the metal SrVO₃, and VO₂, whose ions really pair."], "caution": "Some of these results are doubtful; see the notes after them.", "values": {"electron_mass_mₑ": 5.2, "electron_masses_by_direction_mₑ": {"in the ab plane": 3.8, "along c": 24}, "electron_density_of_states_mass_mₑ": 5.5, "effective_density_of_conduction_states_at_300_K_per_cm3": 3.2e+20, "conduction_bottom_at": "A", "distance_to_the_next_conduction_band_of_its_spin_eV": 0.0, "distance_to_the_conduction_bottom_of_the_other_spin_eV": 0.54, "hole_mass_mₑ": 3.0, "hole_masses_by_direction_mₑ": {"in the ab plane": 2.5, "along c": 5.0}, "hole_density_of_states_mass_mₑ": 2.7, "effective_density_of_valence_states_at_300_K_per_cm3": 1.1e+20, "valence_top_at": "H", "distance_to_the_next_valence_band_of_its_spin_eV": 0.04, "distance_to_the_valence_top_of_the_other_spin_eV": 0.6}, "structure": {"cell": {"a": 7.252, "c": 6.365}, "sites": [["Ti", "3d", 0.1631, 0.8369, 0], ["Po", "1a", 0, 0, 0.3049], ["Cl", "1b", "1/3", "2/3", 0.766], ["Cl", "3d", 0.4921, 0.5079, 0.2017], ["Cl", "3d", 0.8387, 0.1613, 0.7885]], "relaxed_in": "r²SCAN+U+rVV10 (U = 1.4 eV on Ti)", "starting_structure": "a guess, made by putting other elements into another crystal's structure, with its cell estimated from like compounds, by learned potentials and a fit to DFT's volumes"}, "ground_state": {"method": "r²SCAN+U+rVV10", "program": "dft", "energy_above_hull_meV_per_atom": 65, "magnetic_order": "ferromagnetic", "kind_of_order_is_decided_in_this_method": false}, "notes_on_the_results": {"notes": ["Two bands of one spin meet at the conduction bottom, to within 5 meV.", "The gap of these bands, 1.12 eV, is well under HSE06's, 1.89, but HSE06 can overstate the gaps of such compounds, so either may be the nearer.", "The remaining notes are on the crystal's structure and ground state.", "The magnetic order is undecided, since the lowest states are too close to rank with confidence.", "The gap depends on the order: in r²SCAN+U+rVV10 and on the same k-points, another state, with opposed spins and no net moment, has a gap that is 0.07 eV wider."], "on_the_method": {"known_error": "We have no test on magnets or on bands as narrow as its electrons' and holes', whose masses depend strongly on the functional and the U, and whose real carriers often hop as small polarons."}}, "run_times": {"this_property": ["r²SCAN+U+rVV10 single point with band energies, 5 runs (11 atoms, 150 k-points, spin-polarised): from 28 s (bands at 52 k-points) to 2.2 min (bands at 320 k-points) on 16 vCPUs, summing to 5.5 min.", "BoltzTraP2, band interpolation and Boltzmann transport (11 atoms, 8 bands, 212 irreducible k-points): 5 s on 4 vCPUs (AMD EPYC).", "Together these used 89 vCPU-minutes."]}}